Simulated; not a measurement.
{"formula": "CuInSeS", "space_group": "Cc", "property": "point defect", "of": {"defect": "N on S's site"}, "method": {"name": "HSE06 supercell at one k-point, with the atoms held where r²SCAN left them after a search in PBEsol, and corrected for its size", "program": "VASP 6.6.1, with our DFT code for the band gap and the permittivities, and pydefect 0.10.1 for the correction"}, "notes": ["Charges from +1 to −1 were calculated, in a supercell of 48 atoms whose images lie 10.6 Å apart. There, at one mean-value k-point, away from Γ, VASP relaxed eight defect structures with PBEsol, and then, with r²SCAN, the best at each charge that the defect held. A relaxation stops, often at its first step in the second functional, once it is predicted to gain under 4 meV more in the first or 8 meV in the second, and that gain is counted. One that runs out of steps may have up to 50 meV left. The size correction (after Kumagai and Oba) uses a static permittivity of 11.5 to 12.0 by axis, from our DFT code's perturbation theory with r²SCAN. That functional gives this crystal a direct gap of only 0.25 eV, so the permittivity is a rough one, from a coarse k-mesh that avoids the points of high symmetry.", "Only the nearest neighbours are listed, so longer bonds may be left out.", "The remaining notes are on the crystal's structure and ground state.", "r²SCAN puts Cu's and Ag's filled d levels too high, so such a compound's gap is typically 0.6 to 1.1 eV too narrow, and can close."], "caution": "Some of these results are doubtful; see the notes after them.", "values": {"host_band_gap_eV": 1.0, "stable_charges": [0, -1], "transition_levels": [{"charges": "0/-1", "above_valence_band_eV": null, "below_conduction_band_eV": null}]}, "structure": {"cell": {"a": 8.006, "b": 8.007, "c": 6.958, "beta": 125.06}, "sites": [["Cu", "4a", 0, 0.1088, 0], ["In", "4a", 0.0193, 0.3709, 0.4992], ["Se", "4a", 0.3713, 0.1419, 0.2489], ["S", "4a", 0.401, 0.3873, 0.7497]], "relaxed_in": "r²SCAN", "starting_structure": "a calculated one from the Open Quantum Materials Database"}, "ground_state": {"method": "r²SCAN", "program": "our DFT code", "energy_above_hull_meV_per_atom": 2, "magnetic_order": "none"}, "notes_on_the_results": {"notes": ["VASP then ran HSE06 on two of the defect's structures and on the perfect cell, with the atoms held. Those are the states that were stable in r²SCAN or might become so, and the hybrid hasn't tested any other charge. The valence-band top is the perfect cell's highest level, moved by r²SCAN's step from its k-point to the true top, and the gap of 1.0 eV is HSE06's by our DFT code.", "A carrier that is widely spread in r²SCAN isn't shown to be localised in the hybrid. In so small a cell its exchange with itself and the size correction then make its level too deep, so that isn't settled. In our tests such acceptors came out 0.15 to 0.35 eV deeper than measured.", "As the Fermi level rises through the gap, the defect's charge goes from 0 to −1. (0/−1) isn't settled, and came out 0.16 eV above the valence-band top and 0.84 eV below the conduction-band bottom. No positive state was found to be stable in the gap.", "Counting from the valence-band top, the study from r²SCAN's energies, in the same gap, has (0/−1) shallow, about 0.05 eV from the valence-band top by a hydrogen-like model.", "At a charge of −1, it has 2 Cu at 1.95 Å and 2 In at 2.12 Å, where S had 2 Cu at 2.29 Å and 2 In at 2.51 Å. At a charge of 0, with one unpaired electron and 54% of the atoms' spin on two Cu and one N, it has 2 Cu at 1.95 Å and 2 In at 2.14 Å, where S had 2 Cu at 2.29 Å and 2 In at 2.51 Å."], "on_the_method": {"known_error": "Only two deep acceptors' levels were checked, which were 0.06 and 0.13 eV deeper than measured."}}, "run_times": {"this_property": ["Our DFT code, r²SCAN single point (8 atoms, 60 k-points): 11 s on 4 vCPUs (AMD EPYC).", "Our DFT code, HSE06 single point with band energies (8 atoms, 75 k-points, bands at 1 k-point): 77 s on 16 vCPUs (AMD EPYC).", "Our DFT code, r²SCAN single point with band energies (8 atoms, 5×5×5 k-mesh, bands at 4 k-points): 16 s on 4 vCPUs (AMD EPYC).", "Our DFT code, r²SCAN DFPT permittivity and Born charges with their ground state (8 atoms, 48 k-points): 2.9 min on 16 vCPUs (AMD EPYC).", "Our DFT code, r²SCAN DFPT Γ-point phonons with their ground state (8 atoms, 48 k-points): 13 min on 16 vCPUs (AMD EPYC).", "pydefect, finite-size charge corrections, 8 runs: 2 to 3 s each on 4 vCPUs (AMD EPYC), summing to 17 s.", "Its runs, timed or not, include those on the perfect crystal, and the semilocal search for the defect's structures."]}}